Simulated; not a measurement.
{"formula": "CsK4Cu3F12", "space_group": "Im-3", "property": "relaxed structure and formation energy", "method": {"name": "r²SCAN", "program": "dft", "known_error": "On oxides and halides in our tests, it missed measured formation enthalpies by 0.07 eV per atom and volumes by 1% on average. Its competing phases and elements may have used any of our builds. Put on one zero, their energies agreed within 0.13 meV per atom in nine of ten, but about one magnetic run in fifty ended in another state."}, "notes": ["A learned potential took the relaxation's first steps, and DFT finished it. No distortion of lower symmetry was looked for, except any that an order of spins or orbitals brings, so the crystal may be unstable against one.", "The hull is built from a list of measured and predicted phases of these elements, in the same method. Most of those were relaxed by a learned potential and then loosely by DFT, which in a few left the potential's cell as it was.", "In our tests the cohesive energies of 22 transition metals missed by 0.4 eV per atom on average, and a compound carries its elements' errors in proportion.", "The states at the Fermi level are averaged over about 0.1 eV.", "The formation energy is relative to bcc Cs, bcc K, fcc Cu and F₂ molecules.", "Our list of phases has no other structure of this formula, so none was compared.", "Without a U, r²SCAN can turn an insulating oxide or halide with moments into a metal.", "r²SCAN can give a metal moments that are too large, or that the real one lacks, and can choose the wrong order."], "caution": "Some of these results are doubtful; see the notes after them.", "structure": {"cell": {"a": 8.9}, "sites": [["Cs", "2a", 0, 0, 0], ["K", "8c", 0.25, 0.25, 0.25], ["Cu", "6b", 0, 0.5, 0.5], ["F", "24g", 0, 0.1426, 0.3513]], "relaxed_in": "r²SCAN", "before_relaxation": {"source": "a calculated one from the Alexandria database", "space_group": "Im-3", "cell": {"a": 9.048}, "sites": [["Cs", "2a", 0, 0, 0], ["K", "8c", 0.25, 0.25, 0.25], ["Cu", "6b", 0, 0.5, 0.5], ["F", "24g", 0, 0.1419, 0.3506]]}}, "values": {"formation_energy_eV_per_atom": -2.381, "energy_above_hull_meV_per_atom": 107, "cohesive_energy_eV_per_atom": 3.7, "band_gap_eV": 0.0, "states_at_fermi_level_per_eV_per_atom": 0.75, "unenhanced_sommerfeld_coefficient_mJ_per_K2_per_mol_of_atoms": 1.77, "density_g_per_cm3": 3.33, "volume_Å3_per_atom": 17.63, "magnetic_order": "ferromagnetic", "kind_of_order_is_decided_in_this_method": false, "net_moment_μB_per_formula_unit": 2.0, "dimensions_of_bonding": 3, "is_polar": false, "nearest_neighbours_Å": {"Cu–F": 1.83, "K–F": 2.58, "Cs–F": 3.37}, "neighbours": {"Cs": "12 F at 3.37 Å", "K": "6 F at 2.58 Å [KF₆ octahedron, angles 84 to 96°]", "Cu": "4 F at 1.83 Å [CuF₄ square]", "F": "1 Cu at 1.83 Å, 2 K at 2.58 Å and 1 Cs at 3.37 Å"}, "shortest_distances_of_other_pairs_Å": {"Cs–K": 3.85, "K–Cu": 3.85}, "lowest_mixture_of_other_formulas": [{"formula": "KCuF3", "space_group": "I4/mcm", "share_of_atoms": 0.5, "formation_energy_eV_per_atom": -2.39, "structure_is_from": "the Materials Project"}, {"formula": "K3CuF6", "space_group": "P2_1/c", "share_of_atoms": 0.25, "formation_energy_eV_per_atom": -2.57, "structure_is_from": "Alexandria"}, {"formula": "Cs2KCuF6", "space_group": "Fm-3m", "share_of_atoms": 0.25, "formation_energy_eV_per_atom": -2.6, "structure_is_from": "the Materials Project"}], "energy_above_that_mixture_meV_per_atom": 107}, "notes_on_the_results": {"notes": ["The magnetic order is undecided, since the lowest states are too close to rank with confidence.", "Its Fermi level lies less than 0.1 eV above a gap of about 0.9 eV, with 2 electrons between them for every 20 atoms, and less than 0.1 eV below a gap of about 1.6 eV, with 1 hole between them for every 20 atoms. A functional without exact exchange, or a high symmetry, can spread out a carrier that the real crystal traps."]}, "run_times": {"relaxation_and_ground_state": ["The learned potential PET-MAD, first guess at the structure, which DFT may not use (20 atoms): 14 s on 4 vCPUs (Intel Xeon).", "r²SCAN single point, 3 runs (20 atoms): from 12 s (4×4×4 k-mesh, light settings) to 19 s (4×4×4 k-mesh, spin-polarised, light settings) on 4 vCPUs (Intel Xeon), summing to 47 s.", "r²SCAN single point, 6 runs (spin-polarised): from 10 s (40 atoms, 32 k-points, light settings) to 46 s (40 atoms, 128 k-points) on 16 vCPUs, summing to 2.4 min.", "r²SCAN relaxation (20 atoms, 5×5×5 k-mesh, spin-polarised, 4 steps): 19 s on 16 vCPUs (Intel Xeon).", "r²SCAN single point with band energies, 2 runs (20 atoms, 256 k-points, spin-polarised): 29 s (bands at 35 k-points) and 44 s (bands at 59 k-points) on 16 vCPUs (Intel Xeon).", "Together these used 66 vCPU-minutes."]}}